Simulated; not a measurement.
{"formula": "Sc4AgIn", "space_group": "C2/m", "property": "a calculation that gave no result", "of": {"calculation": "magnetocrystalline anisotropy", "settings": {"functional": "r2SCAN", "self-consistent": false}}, "method": {"name": "magnetocrystalline anisotropy, for the crystal as relaxed in r²SCAN", "program": "dft"}, "notes": ["The remaining notes are on the crystal's structure and ground state.", "r²SCAN can give a metal moments that are too large, or that the real one lacks, and can choose the wrong order."], "caution": "The crystal's structure or ground state is in some doubt; see the notes after the results.", "structure": {"cell": {"a": 11.22, "b": 3.51, "c": 7.208, "beta": 108.6}, "sites": [["Sc", "4i", 0.3389, 0, 0.6821], ["Sc", "4i", 0.3488, 0, 0.16], ["Ag", "2a", 0, 0, 0], ["In", "2c", 0, 0, 0.5]], "relaxed_in": "r²SCAN", "starting_structure": "a calculated one from the Alexandria database"}, "ground_state": {"method": "r²SCAN", "program": "dft", "energy_above_hull_meV_per_atom": 67, "magnetic_order": "ferromagnetic"}, "notes_on_the_results": {"notes": ["The anisotropy is not settled, since the spins' response to spin–orbit coupling could not be solved.", "The remaining notes are on the crystal's structure and ground state.", "The crystal's relaxation moved far from the starting structure."]}, "run_times": {"this_calculation": ["r²SCAN single point with force-theorem magnetic anisotropy, stopped by an error (6 atoms, 288 k-points, spin-polarised): 37 s on 16 vCPUs (AMD EPYC)."]}}